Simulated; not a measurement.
{"formula": "ZrPdCuAl", "space_group": "P-3m1", "property": "orbital make-up of the electronic states", "method": {"name": "r²SCAN, with Löwdin's projections of the states", "program": "our DFT code", "known_error": "In our tests on 61 crystals, our DFT code and VASP agreed within 0.05 eV on a centre and 1 point on a share nine times in ten, but another choice of orbitals often changes a share by 10 to 60% of itself, and typically moves a centre by 0.1 eV, or by 0.3 for an early metal's d and 0.7 for a metal's p."}, "notes": ["Our DFT code projects the states on free atoms' orbitals, made orthogonal by Löwdin's method, and our own script averages over energy, so counts and shares are approximate.", "A shell's centre is the mean energy of the middle 80% of its filled states, over all its element's atoms, and its marks are the means around their 10% and 90% points. Its count includes its share of the bonds, so a formally empty shell has one too.", "Energies are from the Fermi level, and states are counted down to −12 eV, or −17 for Zr 4d and Al 3p. A shell may have gaps between its marks, so its centre is a mean and needn't be a level. Weight in a distant band can pull a mark far out, and the centre too.", "Densities of states are of both spins, and are converged to about 5%, except beside narrow peaks and in dips. Those at the Fermi level are averaged over about 0.1 eV, so beside a steep edge they take in its tail.", "The rest of the states lies in shells that aren't named, such as most elements' outer s, or in no orbital, as between the atoms. Most metals' empty p shells aren't projected on, so their neighbours' counts and shares take in part of that weight."], "values": {"filled_shells": {"Zr 4d": {"electrons_per_atom": 3.0, "centre_eV": -2.34, "lower_mark_eV": -5.4, "upper_mark_eV": -0.2}, "Pd 4d": {"electrons_per_atom": 9.2, "centre_eV": -3.91, "lower_mark_eV": -5.3, "upper_mark_eV": -2.4}, "Cu 3d": {"electrons_per_atom": 9.7, "centre_eV": -3.6, "lower_mark_eV": -4.5, "upper_mark_eV": -2.6}, "Al 3p": {"electrons_per_atom": 2.5, "centre_eV": -2.87, "lower_mark_eV": -5.8, "upper_mark_eV": -0.3}}, "states_at_the_fermi_level_per_eV_per_atom": 0.51, "mean_states_per_eV_per_atom_in_ranges_from_the_fermi_level": {"−1.5 to 0 eV": 0.54, "−0.3 to 0 eV": 0.68, "0 to 0.3 eV": 0.37, "0 to 1.5 eV": 0.36}, "shares_at_the_fermi_level_percent": {"Zr 4d": 50, "Al 3p": 24, "Pd 4d": 8, "Cu 3d": 7, "the rest": 11}, "states_at_the_fermi_level_per_eV_per_atom_of_its_element": {"Zr 4d": 1.03, "Pd 4d": 0.17, "Cu 3d": 0.13, "Al 3p": 0.5}}, "structure": {"cell": {"a": 4.245, "c": 8.323}, "sites": [["Zr", "2d", "1/3", "2/3", 0.2442], ["Pd", "2d", "1/3", "2/3", 0.5899], ["Cu", "2d", "1/3", "2/3", 0.9172], ["Al", "1a", 0, 0, 0], ["Al", "1b", 0, 0, 0.5]], "relaxed_in": "r²SCAN", "starting_structure": "a calculated one from the Open Quantum Materials Database"}, "ground_state": {"method": "r²SCAN", "program": "our DFT code", "energy_above_hull_meV_per_atom": 28, "magnetic_order": "none"}, "notes_on_the_results": {"notes": ["Within 1.5 eV of the Fermi level the density of states, per eV and atom and averaged over about 0.1 eV, is highest (0.77) at −0.30 eV. Within 1.5 eV of the Fermi level it is lowest (0.24) at +1.05 eV."]}, "run_times": {"this_property": ["Our DFT code, r²SCAN single point with density of states (8 atoms, 500 k-points, 2,592-point k-mesh for the density of states): 31 s on 16 vCPUs (Intel Xeon)."]}}